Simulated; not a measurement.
{"formula": "ErPd2Si", "space_group": "Pnma", "property": "vacancy", "of": {"defect": "Er vacancy", "charge": 0}, "method": {"name": "r²SCAN supercell, relaxed in a fixed cell", "program": "our DFT code", "known_error": "In 25 pure metals the vacancy's energy was 0.3 eV from the measured one on average and up to 1.1 eV off; no alloy or metallic compound was checked, and of magnetic compounds only two oxides, whose O vacancies were 0.3 and 0.9 eV too high."}, "notes": ["It is in a supercell of 64 atoms that repeats every 10.9 Å.", "The 4f electrons of Er are held in the core, so their moments are left out, and their number can't change beside a vacancy.", "In the compound the chemical potential of Er is at most its element's, and wherever it is lower, the vacancy costs less by as much.", "The remaining notes are on the crystal's structure and ground state.", "Er is calculated as trivalent, with its 4f electrons held in the core, so their moment and levels are left out. Its PAW file is pslibrary's, regenerated with an added f projector that was set by agreement with VASP."], "structure": {"cell": {"a": 7.237, "b": 6.927, "c": 5.474}, "sites": [["Er", "4c", 0.0277, 0.25, 0.1427], ["Pd", "8d", 0.1785, 0.0515, 0.593], ["Si", "4c", 0.3778, 0.25, 0.858]], "relaxed_in": "r²SCAN", "starting_structure": "a calculated one from the Materials Project"}, "values": {"formation_energy_with_its_atom_put_in_its_element_eV": 3.59, "the_same_with_no_atom_moved_eV": 3.81, "element_as": "hcp Er (space group P6_3/mmc; taken without spin, though weak 5d moments would lower that metal by about 20 meV per atom in r²SCAN with 4f frozen)", "change_of_net_moment_without_4f_moments_muB": 0.0}, "ground_state": {"method": "r²SCAN", "program": "our DFT code", "energy_above_hull_meV_per_atom": 0, "magnetic_order_without_4f_moments": "none"}, "notes_on_the_results": {"notes": ["Relaxing moves the nearest atoms: 3 Si by 0.12 Å inwards on average; 10 Pd by 0.02 Å outwards on average.", "A learned potential (PET-OMat) gave DFT its first guess, and found no other low minimum by pushing the atoms around this vacancy."]}, "run_times": {"this_property": ["The learned potential PET-OMat, relaxations of a supercell with a vacancy (63 atoms, 1 defect position): 27 s on 16 vCPUs (Intel Xeon).", "Our DFT code, r²SCAN relaxation in a fixed cell, 2 runs (16 k-points, 4 steps): 43 s (64 atoms) and 53 s (63 atoms) on 16 vCPUs (AMD EPYC).", "Our DFT code, r²SCAN single point, 5 runs: from 20 s (16 atoms, 576 k-points) to 4.2 min (63 atoms, 144 k-points) on 16 vCPUs (AMD EPYC), summing to 7.6 min.", "Our DFT code, r²SCAN single point (16 atoms, 64 k-points): 14 s on 4 vCPUs (AMD EPYC).", "Together these used 2.6 vCPU-hours.", "Its runs, timed or not, include those on the perfect crystal, but not any shared ones behind its element's energy."]}}